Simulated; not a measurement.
{"series": "A free film of a compound in the phase polar orthorhombic (Pca2₁) with (001) faces, 4 layers of cations thick, in a 1×2 cell, at its crystal's own lattice, with 1 × (O²⁻ added on the polarisation's positive face and O²⁻ taken off on its negative one) in the cell", "what_changes": "the compound", "about": "These values are gathered from the members' own records, and the series may have further members that aren't given here. A pair of members is compared in the methods that have both. The methods disagree on it if two put it in opposite orders, each by more than any stated margin, and it's otherwise too close to tell if one is within that margin. Signs are counted likewise. A percentage is null where the mean size is within the margin. Agreement between methods doesn't show that they're right.", "quantities": [{"quantity": "the mean surface energy of its two faces, in J/m²", "methods_and_checks": ["Single points, in VASP unless another code is named, on r²SCAN+rVV10 structures that the learned potential PET-MAD searched, at 0 K with static nuclei. One-shot HSE06 is HSE06's energy and levels on r²SCAN+rVV10's orbitals, without self-consistency. It hasn't been checked against measurements. A search with twice the effort, from another seed, found a lower form, by over 0.02 J/m², in 3 of 34 films with an ending or moved ions that keep their phase. The largest gain was 0.09 J/m², or 8% of their mean surface energy. The records give the forms so found, but a film with no such start may have missed as much."], "members": [{"member": "HfO2", "note": "A film that we count as having left this phase is 0.39 J/m² lower in r²SCAN+rVV10. Any faces with which it leaves its phase are passed over, so its faces needn't be those that it has at other thicknesses.", "r²SCAN+rVV10": 2.309, "r²SCAN": 2.046, "PBEsol": 1.921, "LDA": 2.181, "one-shot HSE06": 1.888, "HSE06": 1.883}, {"member": "ZrO2", "note": "A film that we count as having left this phase is 0.37 J/m² lower in r²SCAN+rVV10. Any faces with which it leaves its phase are passed over, so its faces needn't be those that it has at other thicknesses.", "r²SCAN+rVV10": 2.079, "r²SCAN": 1.838, "PBEsol": 1.729, "LDA": 1.991, "one-shot HSE06": 1.716, "HSE06": 1.715}, {"member": "Hf0.5Zr0.5O2", "note": "A film that we count as having left this phase is 0.36 J/m² lower in r²SCAN+rVV10. Any faces with which it leaves its phase are passed over, so its faces needn't be those that it has at other thicknesses.", "r²SCAN+rVV10": 2.182, "r²SCAN": 1.93, "PBEsol": 1.817, "LDA": 2.078, "one-shot HSE06": 1.792, "HSE06": 1.789}], "agreement": {"margin": 0.02, "all methods": {"on_each_member's_sign": {"agree": 3, "disagree": 0}, "on_each_pair's_order": {"agree": 3, "disagree": 0}}, "r²SCAN against r²SCAN+rVV10": {"on_each_member's_sign": {"agree": 3, "disagree": 0}, "on_each_pair's_order": {"agree": 3, "disagree": 0}, "mean_difference": -0.252, "mean_absolute_difference_as_percent_of_the_mean_size": 11.5, "mean_absolute_difference_in_changes_between_members_as_percent_of_their_mean_size": 9.6}, "PBEsol against r²SCAN+rVV10": {"on_each_member's_sign": {"agree": 3, "disagree": 0}, "on_each_pair's_order": {"agree": 3, "disagree": 0}, "mean_difference": -0.368, "mean_absolute_difference_as_percent_of_the_mean_size": 16.8, "mean_absolute_difference_in_changes_between_members_as_percent_of_their_mean_size": 16.5}, "LDA against r²SCAN+rVV10": {"on_each_member's_sign": {"agree": 3, "disagree": 0}, "on_each_pair's_order": {"agree": 3, "disagree": 0}, "mean_difference": -0.107, "mean_absolute_difference_as_percent_of_the_mean_size": 4.9, "mean_absolute_difference_in_changes_between_members_as_percent_of_their_mean_size": 17.4}, "one-shot HSE06 against r²SCAN+rVV10": {"on_each_member's_sign": {"agree": 3, "disagree": 0}, "on_each_pair's_order": {"agree": 3, "disagree": 0}, "mean_difference": -0.391, "mean_absolute_difference_as_percent_of_the_mean_size": 17.9, "mean_absolute_difference_in_changes_between_members_as_percent_of_their_mean_size": 25.2}, "HSE06 against r²SCAN+rVV10": {"on_each_member's_sign": {"agree": 3, "disagree": 0}, "on_each_pair's_order": {"agree": 3, "disagree": 0}, "mean_difference": -0.394, "mean_absolute_difference_as_percent_of_the_mean_size": 18.0, "mean_absolute_difference_in_changes_between_members_as_percent_of_their_mean_size": 27.0}}}, {"quantity": "the film's energy over the compound's usual crystal, in meV per cation", "methods_and_checks": ["Single points, in VASP unless another code is named, on r²SCAN+rVV10 structures that the learned potential PET-MAD searched, at 0 K with static nuclei. One-shot HSE06 is HSE06's energy and levels on r²SCAN+rVV10's orbitals, without self-consistency. It hasn't been checked against measurements. A search with twice the effort, from another seed, found a lower form, by over 0.02 J/m², in 3 of 34 films with an ending or moved ions that keep their phase. The largest gain was 0.09 J/m², or 8% of their mean surface energy. The records give the forms so found, but a film with no such start may have missed as much."], "members": [{"member": "HfO2", "note": "A film that we count as having left this phase is 0.39 J/m² lower in r²SCAN+rVV10. Any faces with which it leaves its phase are passed over, so its faces needn't be those that it has at other thicknesses.", "r²SCAN+rVV10": 988.8, "r²SCAN": 898.3, "PBEsol": 845.3, "LDA": 940.1, "one-shot HSE06": 843.5, "HSE06": 842.2}, {"member": "ZrO2", "note": "A film that we count as having left this phase is 0.37 J/m² lower in r²SCAN+rVV10. Any faces with which it leaves its phase are passed over, so its faces needn't be those that it has at other thicknesses.", "r²SCAN+rVV10": 900.6, "r²SCAN": 815.4, "PBEsol": 772.4, "LDA": 869.4, "one-shot HSE06": 777.2, "HSE06": 777.1}, {"member": "Hf0.5Zr0.5O2", "note": "A film that we count as having left this phase is 0.36 J/m² lower in r²SCAN+rVV10. Any faces with which it leaves its phase are passed over, so its faces needn't be those that it has at other thicknesses.", "r²SCAN+rVV10": 939.7, "r²SCAN": 851.9, "PBEsol": 805.5, "LDA": 901.4, "one-shot HSE06": 806.4, "HSE06": 805.4}], "agreement": {"margin": 3.0, "all methods": {"on_each_member's_sign": {"agree": 3, "disagree": 0}, "on_each_pair's_order": {"agree": 3, "disagree": 0}}, "r²SCAN against r²SCAN+rVV10": {"on_each_member's_sign": {"agree": 3, "disagree": 0}, "on_each_pair's_order": {"agree": 3, "disagree": 0}, "mean_difference": -87.8, "mean_absolute_difference_as_percent_of_the_mean_size": 9.3, "mean_absolute_difference_in_changes_between_members_as_percent_of_their_mean_size": 6.0}, "PBEsol against r²SCAN+rVV10": {"on_each_member's_sign": {"agree": 3, "disagree": 0}, "on_each_pair's_order": {"agree": 3, "disagree": 0}, "mean_difference": -135.0, "mean_absolute_difference_as_percent_of_the_mean_size": 14.3, "mean_absolute_difference_in_changes_between_members_as_percent_of_their_mean_size": 17.3}, "LDA against r²SCAN+rVV10": {"on_each_member's_sign": {"agree": 3, "disagree": 0}, "on_each_pair's_order": {"agree": 3, "disagree": 0}, "mean_difference": -39.4, "mean_absolute_difference_as_percent_of_the_mean_size": 4.2, "mean_absolute_difference_in_changes_between_members_as_percent_of_their_mean_size": 19.8}, "one-shot HSE06 against r²SCAN+rVV10": {"on_each_member's_sign": {"agree": 3, "disagree": 0}, "on_each_pair's_order": {"agree": 3, "disagree": 0}, "mean_difference": -134.0, "mean_absolute_difference_as_percent_of_the_mean_size": 14.2, "mean_absolute_difference_in_changes_between_members_as_percent_of_their_mean_size": 24.8}, "HSE06 against r²SCAN+rVV10": {"on_each_member's_sign": {"agree": 3, "disagree": 0}, "on_each_pair's_order": {"agree": 3, "disagree": 0}, "mean_difference": -135.0, "mean_absolute_difference_as_percent_of_the_mean_size": 14.3, "mean_absolute_difference_in_changes_between_members_as_percent_of_their_mean_size": 26.2}}}, {"quantity": "the film's gap, in eV", "methods_and_checks": ["Single points, in VASP unless another code is named, on r²SCAN+rVV10 structures that the learned potential PET-MAD searched, at 0 K with static nuclei. One-shot HSE06 is HSE06's energy and levels on r²SCAN+rVV10's orbitals, without self-consistency. The crystals' ionisation energies in HSE06, one-shot or self-consistent, against 9 from photoemission on oxides and GaN: 7% off on average (our mark is 10%), and 3 are too large in size; the changes between them are 71% off (mark 50%), and 24 of 27 go the right way. This missed our marks. A search with twice the effort, from another seed, found a lower form, by over 0.02 J/m², in 3 of 34 films with an ending or moved ions that keep their phase. The largest gain was 0.09 J/m², or 8% of their mean surface energy. The records give the forms so found, but a film with no such start may have missed as much. One-shot gaps are wider than self-consistent ones by 10% in TiO2, 32% in CeO2, and within 5% of them in our other compounds that had both."], "members": [{"member": "HfO2", "note": "A film that we count as having left this phase is 0.39 J/m² lower in r²SCAN+rVV10. Any faces with which it leaves its phase are passed over, so its faces needn't be those that it has at other thicknesses.", "r²SCAN+rVV10": 3.71, "one-shot HSE06": 4.92, "HSE06": 4.8}, {"member": "ZrO2", "note": "A film that we count as having left this phase is 0.37 J/m² lower in r²SCAN+rVV10. Any faces with which it leaves its phase are passed over, so its faces needn't be those that it has at other thicknesses.", "r²SCAN+rVV10": 3.47, "one-shot HSE06": 4.66, "HSE06": 4.54}, {"member": "Hf0.5Zr0.5O2", "note": "A film that we count as having left this phase is 0.36 J/m² lower in r²SCAN+rVV10. Any faces with which it leaves its phase are passed over, so its faces needn't be those that it has at other thicknesses.", "r²SCAN+rVV10": 3.48, "one-shot HSE06": 4.68, "HSE06": 4.57}], "agreement": {"margin": 0.05, "all methods": {"on_each_member's_sign": {"agree": 3, "disagree": 0}, "on_each_pair's_order": {"agree": 2, "disagree": 0, "too_close_to_tell": 1}}, "one-shot HSE06 against r²SCAN+rVV10": {"on_each_member's_sign": {"agree": 3, "disagree": 0}, "on_each_pair's_order": {"agree": 2, "disagree": 0, "too_close_to_tell": 1}, "mean_difference": 1.2, "mean_absolute_difference_as_percent_of_the_mean_size": 33.8, "mean_absolute_difference_in_changes_between_members_as_percent_of_their_mean_size": 8.3}, "HSE06 against r²SCAN+rVV10": {"on_each_member's_sign": {"agree": 3, "disagree": 0}, "on_each_pair's_order": {"agree": 2, "disagree": 0, "too_close_to_tell": 1}, "mean_difference": 1.08, "mean_absolute_difference_as_percent_of_the_mean_size": 30.5, "mean_absolute_difference_in_changes_between_members_as_percent_of_their_mean_size": 8.3}}}, {"quantity": "the crystal's ionisation energy through the film's faces, as their mean, in eV", "methods_and_checks": ["Single points, in VASP unless another code is named, on r²SCAN+rVV10 structures that the learned potential PET-MAD searched, at 0 K with static nuclei. One-shot HSE06 is HSE06's energy and levels on r²SCAN+rVV10's orbitals, without self-consistency. The crystals' ionisation energies in HSE06, one-shot or self-consistent, against 9 from photoemission on oxides and GaN: 7% off on average (our mark is 10%), and 3 are too large in size; the changes between them are 71% off (mark 50%), and 24 of 27 go the right way. This missed our marks. A search with twice the effort, from another seed, found a lower form, by over 0.02 J/m², in 3 of 34 films with an ending or moved ions that keep their phase. The largest gain was 0.09 J/m², or 8% of their mean surface energy. The records give the forms so found, but a film with no such start may have missed as much. One-shot gaps are wider than self-consistent ones by 10% in TiO2, 32% in CeO2, and within 5% of them in our other compounds that had both."], "members": [{"member": "HfO2", "note": "A film that we count as having left this phase is 0.39 J/m² lower in r²SCAN+rVV10. Any faces with which it leaves its phase are passed over, so its faces needn't be those that it has at other thicknesses.", "r²SCAN+rVV10": 7.98, "one-shot HSE06": 8.74, "HSE06": 8.74}, {"member": "ZrO2", "note": "A film that we count as having left this phase is 0.37 J/m² lower in r²SCAN+rVV10. Any faces with which it leaves its phase are passed over, so its faces needn't be those that it has at other thicknesses.", "r²SCAN+rVV10": 7.74, "one-shot HSE06": 8.49, "HSE06": 8.5}, {"member": "Hf0.5Zr0.5O2", "note": "A film that we count as having left this phase is 0.36 J/m² lower in r²SCAN+rVV10. Any faces with which it leaves its phase are passed over, so its faces needn't be those that it has at other thicknesses.", "r²SCAN+rVV10": 7.83, "one-shot HSE06": 8.58, "HSE06": 8.57}], "agreement": {"margin": 0.05, "all methods": {"on_each_member's_sign": {"agree": 3, "disagree": 0}, "on_each_pair's_order": {"agree": 3, "disagree": 0}}, "one-shot HSE06 against r²SCAN+rVV10": {"on_each_member's_sign": {"agree": 3, "disagree": 0}, "on_each_pair's_order": {"agree": 3, "disagree": 0}, "mean_difference": 0.753, "mean_absolute_difference_as_percent_of_the_mean_size": 9.6, "mean_absolute_difference_in_changes_between_members_as_percent_of_their_mean_size": 4.2}, "HSE06 against r²SCAN+rVV10": {"on_each_member's_sign": {"agree": 3, "disagree": 0}, "on_each_pair's_order": {"agree": 3, "disagree": 0}, "mean_difference": 0.753, "mean_absolute_difference_as_percent_of_the_mean_size": 9.6, "mean_absolute_difference_in_changes_between_members_as_percent_of_their_mean_size": 8.3}}}, {"quantity": "the mean surface stress, in N/m", "methods_and_checks": ["Single points, in VASP unless another code is named, on r²SCAN+rVV10 structures that the learned potential PET-MAD searched, at 0 K with static nuclei. One-shot HSE06 is HSE06's energy and levels on r²SCAN+rVV10's orbitals, without self-consistency. It hasn't been checked against measurements. A search with twice the effort, from another seed, found a lower form, by over 0.02 J/m², in 3 of 34 films with an ending or moved ions that keep their phase. The largest gain was 0.09 J/m², or 8% of their mean surface energy. The records give the forms so found, but a film with no such start may have missed as much."], "members": [{"member": "HfO2", "note": "A film that we count as having left this phase is 0.39 J/m² lower in r²SCAN+rVV10. Any faces with which it leaves its phase are passed over, so its faces needn't be those that it has at other thicknesses.", "r²SCAN+rVV10": 0.47}, {"member": "ZrO2", "note": "A film that we count as having left this phase is 0.37 J/m² lower in r²SCAN+rVV10. Any faces with which it leaves its phase are passed over, so its faces needn't be those that it has at other thicknesses.", "r²SCAN+rVV10": 0.53}, {"member": "Hf0.5Zr0.5O2", "note": "A film that we count as having left this phase is 0.36 J/m² lower in r²SCAN+rVV10. Any faces with which it leaves its phase are passed over, so its faces needn't be those that it has at other thicknesses.", "r²SCAN+rVV10": 0.5}]}, {"quantity": "the vacuum's level beside the polarisation's negative face, over that beside its positive one, in eV", "methods_and_checks": ["Single points, in VASP unless another code is named, on r²SCAN+rVV10 structures that the learned potential PET-MAD searched, at 0 K with static nuclei. One-shot HSE06 is HSE06's energy and levels on r²SCAN+rVV10's orbitals, without self-consistency. It hasn't been checked against measurements. A search with twice the effort, from another seed, found a lower form, by over 0.02 J/m², in 3 of 34 films with an ending or moved ions that keep their phase. The largest gain was 0.09 J/m², or 8% of their mean surface energy. The records give the forms so found, but a film with no such start may have missed as much."], "members": [{"member": "HfO2", "note": "A film that we count as having left this phase is 0.39 J/m² lower in r²SCAN+rVV10. Any faces with which it leaves its phase are passed over, so its faces needn't be those that it has at other thicknesses.", "r²SCAN+rVV10": 0.29, "r²SCAN": 0.28, "PBEsol": 0.26, "LDA": 0.27}, {"member": "ZrO2", "note": "A film that we count as having left this phase is 0.37 J/m² lower in r²SCAN+rVV10. Any faces with which it leaves its phase are passed over, so its faces needn't be those that it has at other thicknesses.", "r²SCAN+rVV10": 0.26, "r²SCAN": 0.26, "PBEsol": 0.24, "LDA": 0.24}, {"member": "Hf0.5Zr0.5O2", "note": "A film that we count as having left this phase is 0.36 J/m² lower in r²SCAN+rVV10. Any faces with which it leaves its phase are passed over, so its faces needn't be those that it has at other thicknesses.", "r²SCAN+rVV10": 0.27, "r²SCAN": 0.27, "PBEsol": 0.24, "LDA": 0.26}], "agreement": {"margin": 0.05, "all methods": {"on_each_member's_sign": {"agree": 3, "disagree": 0}, "on_each_pair's_order": {"agree": 0, "disagree": 0, "too_close_to_tell": 3}}, "r²SCAN against r²SCAN+rVV10": {"on_each_member's_sign": {"agree": 3, "disagree": 0}, "on_each_pair's_order": {"agree": 0, "disagree": 0, "too_close_to_tell": 3}, "mean_difference": -0.00333, "mean_absolute_difference_as_percent_of_the_mean_size": 1.2, "mean_absolute_difference_in_changes_between_members_as_percent_of_their_mean_size": null}, "PBEsol against r²SCAN+rVV10": {"on_each_member's_sign": {"agree": 3, "disagree": 0}, "on_each_pair's_order": {"agree": 0, "disagree": 0, "too_close_to_tell": 3}, "mean_difference": -0.0267, "mean_absolute_difference_as_percent_of_the_mean_size": 9.8, "mean_absolute_difference_in_changes_between_members_as_percent_of_their_mean_size": null}, "LDA against r²SCAN+rVV10": {"on_each_member's_sign": {"agree": 3, "disagree": 0}, "on_each_pair's_order": {"agree": 0, "disagree": 0, "too_close_to_tell": 3}, "mean_difference": -0.0167, "mean_absolute_difference_as_percent_of_the_mean_size": 6.1, "mean_absolute_difference_in_changes_between_members_as_percent_of_their_mean_size": null}}}, {"quantity": "the polar shift in the film's middle, as a percentage of the crystal's", "methods_and_checks": ["Single points, in VASP unless another code is named, on r²SCAN+rVV10 structures that the learned potential PET-MAD searched, at 0 K with static nuclei. One-shot HSE06 is HSE06's energy and levels on r²SCAN+rVV10's orbitals, without self-consistency. It hasn't been checked against measurements. A search with twice the effort, from another seed, found a lower form, by over 0.02 J/m², in 3 of 34 films with an ending or moved ions that keep their phase. The largest gain was 0.09 J/m², or 8% of their mean surface energy. The records give the forms so found, but a film with no such start may have missed as much."], "members": [{"member": "HfO2", "note": "A film that we count as having left this phase is 0.39 J/m² lower in r²SCAN+rVV10. Any faces with which it leaves its phase are passed over, so its faces needn't be those that it has at other thicknesses.", "r²SCAN+rVV10": 111.0}, {"member": "ZrO2", "note": "A film that we count as having left this phase is 0.37 J/m² lower in r²SCAN+rVV10. Any faces with which it leaves its phase are passed over, so its faces needn't be those that it has at other thicknesses.", "r²SCAN+rVV10": 112.0}, {"member": "Hf0.5Zr0.5O2", "note": "A film that we count as having left this phase is 0.36 J/m² lower in r²SCAN+rVV10. Any faces with which it leaves its phase are passed over, so its faces needn't be those that it has at other thicknesses.", "r²SCAN+rVV10": 111.0}]}]}